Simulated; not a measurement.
{"material": "amorphous SiO₂/largely crystalline HfO₂ with an oxide layer of 75% La and 25% Al", "family": "dipole layers between amorphous silica and largely crystalline hafnia", "design": {"dopant": "La", "codopant": "Al", "share": 25}, "added_cations_1e14_per_cm2": {"Al": 1.81, "La": 5.44}, "method": "Learned potentials made this structure. NEP89 quenched the two films, and PET-MAD relaxed them, and then, with every mass set to 25 u, melted the middle of the stack at 5000 K, held it at 3200 K for 4.5 ps, cooled it to 1400 K in 9 ps and then to 100 K, and relaxed it. r²SCAN at 500 eV (PAW, Γ point, dipole correction) then relaxed it for up to 12 steps, towards 0.12 eV/Å. Atoms tagged 0 stayed where the potentials put them, and those tagged 2 moved as one body. The undoped stacks' and crystalline oxides' values were calculated beforehand in the DFT code, with the same PAW files. A threshold shift is the vacuum step of a blank, which is the same stack with a layer of HfO₂, less this stack's.", "check_against_measurements": "This method missed its check: for six elements, differences between mean shifts were 0.32 V off, where 0.25 was allowed and predicting no change gives 0.44. That supports a large change's direction, and not its size. The other quantities are unchecked. Measured with Al alone, in other stacks: +40 mV for each 10¹⁴/cm² (Suarez-Segovia et al., IEEE Electron Device Letters), and +0.12 V for 0.56 nm of its oxide (Zheng et al., IEEE Transactions on Electron Devices, 2022).", "limits": "There is no silicon channel, gate metal or fixed charge, and the layer was put at the interface by hand. The potentials have no explicit long-range electrostatics. PET-MAD's energies favour large dipoles more than r²SCAN's do, so it probably exaggerates differences between layers. The slab's free faces can set its gap. The melt's height is fixed by an assumed volume for each oxide, which the added thickness mostly repeats.", "note": "This is one small glass. Its step scatters from glass to glass by 0.6 to 1.2 V, depending on the layer, so only the mean of many is a prediction. A state's shares are as the DFT code divides it among the atoms, and another division would give other shares.", "zero_of_the_shifts": "The blank only adds HfO₂ to HfO₂, which should shift nothing, yet its vacuum step lies 0.26 ± 0.05 V from that of the stack with no layer, for an unknown cause. So the zero of these shifts is unsure by about that much, and those from the blank were mostly more negative than the measured ones.", "threshold_shift_of_all_cells_V": {"mean": -0.486, "standard_error": 0.073, "cells": 128, "mean_from_the_stack_with_no_layer": -0.221}, "r2SCAN": {"vacuum_step_hafnia_less_silica_eV": 0.118, "slab_gap_eV": 3.638, "highest_filled_state_shares": {"O": 0.95, "Si": 0.0, "Hf": 0.04, "La": 0.0, "Al": 0.0}, "lowest_empty_state_shares": {"O": 0.6, "Si": 0.38, "Hf": 0.0, "La": 0.02, "Al": 0.0}, "threshold_shift_V": -1.385, "largest_force_left_eV_per_angstrom": 0.427, "dopants": {"Al": {"effective_coordination_number": 4.45, "oxygen_bond_angstrom": 1.823, "share_of_its_oxygens_on_Si": 0.33, "share_of_its_oxygens_on_Hf": 0.78}, "La": {"effective_coordination_number": 5.51, "oxygen_bond_angstrom": 2.423, "share_of_its_oxygens_on_Si": 0.62, "share_of_its_oxygens_on_Hf": 0.46}}, "Si_O_Si_bridges": 40, "oxygens_on_one_Si": 16, "O_O_bonds": 0}, "structure_from_the_learned_potentials": {"cell_angstrom": [10.5, 10.5, 29.0], "elements": "O O Si O O O O O O Si Si O Si Si Si O O O Si O O O Si O O O Si Si O O Si O O O Si O Si O O Si O O O O O Si O Si O Si Si O O Si Si Si O O O O O Si O O O O Si Si O O O O Hf O O Hf Hf O O Hf O O O Hf O O O O O O O O O Hf O O O Hf Hf O O Hf O Hf O O Hf O Hf O Hf O O O Hf O Hf Hf O O O O O Hf Hf O Hf Hf Hf Hf O O O O O O Hf O O O O Hf O O O La La O O O O Al O La O O La La La O O O O Al", "tags": "01111011100000101111101111100001011011100010001001100011011011101101010121122121111122211211222211222111122221212111122222112112111111221122222211111111111111111111", "positions_angstrom": [[4.499, 5.243, 8.017], [1.115, 1.215, 11.315], [6.515, 4.58, 11.488], [8.381, 9.76, 14.673], [4.802, 8.238, 11.884], [5.368, 9.921, 7.847], [7.967, 5.182, 10.93], [9.251, 10.495, 10.571], [0.084, 5.811, 10.4], [0.792, 3.009, 8.668], [7.914, 2.068, 6.393], [8.447, 5.785, 8.526], [2.76, 0.124, 5.653], [0.438, 2.083, 5.883], [8.991, 6.124, 10.019], [2.792, 8.955, 5.239], [2.072, 3.003, 9.693], [8.899, 7.746, 10.126], [1.556, 6.508, 10.803], [8.35, 8.779, 12.388], [1.472, 8.099, 10.804], [0.823, 3.657, 5.498], [5.303, 8.597, 10.387], [5.886, 1.245, 9.79], [0.298, 9.003, 13.602], [9.264, 2.173, 12.231], [2.228, 2.479, 11.213], [3.788, 9.513, 8.04], [1.086, 4.467, 7.949], [6.609, 2.054, 5.388], [2.963, 7.455, 6.07], [5.259, 7.287, 9.437], [4.731, 3.863, 5.763], [6.307, 2.962, 11.58], [4.396, 5.907, 9.481], [4.02, 1.155, 5.234], [1.814, 4.832, 13.39], [0.358, 5.101, 14.062], [6.804, 9.221, 10.289], [8.201, 5.135, 7.069], [9.337, 1.757, 5.64], [6.716, 5.608, 6.5], [1.896, 3.509, 12.407], [8.079, 3.522, 7.097], [2.84, 0.066, 7.272], [6.01, 0.874, 8.263], [5.186, 5.08, 10.662], [5.057, 2.26, 5.92], [9.622, 5.495, 6.299], [9.927, 1.485, 10.968], [5.405, 1.627, 11.288], [3.342, 8.028, 7.547], [1.396, 0.926, 5.193], [5.08, 5.308, 6.488], [1.544, 8.844, 14.727], [1.118, 3.007, 16.281], [7.493, 1.018, 7.584], [2.953, 8.748, 13.916], [2.079, 6.056, 12.319], [1.676, 6.366, 6.087], [2.825, 6.024, 9.871], [9.174, 8.641, 13.793], [10.056, 2.52, 9.663], [4.261, 6.503, 5.69], [3.94, 9.47, 9.731], [1.46, 4.625, 16.38], [0.707, 5.04, 6.436], [8.358, 9.12, 10.81], [0.707, 1.94, 7.465], [3.728, 1.866, 11.342], [5.08, 1.998, 7.533], [5.608, 0.35, 12.184], [8.847, 4.683, 22.268], [8.712, 7.386, 19.911], [1.583, 2.462, 19.898], [3.596, 2.097, 23.374], [7.096, 2.098, 23.376], [7.106, 4.582, 18.229], [5.345, 6.046, 23.749], [5.586, 8.724, 18.329], [1.889, 5.43, 20.088], [5.538, 7.354, 19.928], [6.178, 1.73, 17.735], [10.424, 6.172, 15.965], [0.092, 8.82, 21.992], [8.848, 3.241, 23.798], [3.595, 8.819, 21.989], [3.779, 4.913, 17.964], [6.89, 7.211, 17.743], [3.6, 6.098, 21.79], [5.33, 4.886, 20.097], [4.993, 9.748, 16.653], [7.09, 8.818, 21.991], [8.84, 9.932, 22.276], [7.094, 6.099, 21.79], [8.841, 0.798, 23.748], [2.662, 2.528, 16.245], [0.013, 6.102, 19.699], [5.343, 9.936, 22.279], [7.1, 3.569, 21.982], [1.845, 3.239, 23.792], [10.496, 1.236, 19.662], [0.192, 2.529, 17.543], [5.406, 3.624, 18.359], [10.092, 5.315, 17.864], [0.096, 6.1, 21.789], [5.348, 4.686, 22.267], [5.344, 0.801, 23.755], [0.092, 7.342, 23.379], [8.674, 2.176, 19.134], [3.594, 7.344, 23.378], [4.816, 1.045, 14.627], [8.84, 8.487, 23.803], [5.435, 10.068, 19.964], [7.135, 6.136, 19.649], [3.679, 7.757, 18.35], [9.122, 8.802, 18.601], [0.094, 2.096, 23.372], [1.844, 6.044, 23.745], [3.598, 3.568, 21.98], [1.844, 0.797, 23.745], [0.092, 0.849, 21.789], [7.389, 9.864, 18.165], [6.954, 0.894, 19.515], [7.09, 7.343, 23.38], [0.517, 7.848, 18.894], [8.827, 3.691, 17.684], [1.844, 9.931, 22.273], [4.538, 1.341, 16.489], [3.753, 6.188, 19.6], [6.275, 7.34, 15.028], [3.312, 0.783, 18.049], [10.383, 10.404, 18.101], [8.509, 5.286, 15.912], [3.602, 0.849, 21.791], [1.844, 8.486, 23.801], [3.221, 1.433, 19.89], [8.878, 10.283, 20.192], [7.091, 0.849, 21.792], [0.096, 3.569, 21.978], [5.341, 8.49, 23.807], [1.848, 4.683, 22.267], [8.844, 6.046, 23.747], [5.346, 3.243, 23.793], [1.385, 10.134, 15.671], [5.908, 9.748, 14.223], [8.81, 3.728, 13.975], [5.123, 2.271, 19.863], [4.922, 3.468, 16.354], [0.303, 2.53, 14.972], [9.228, 7.786, 16.809], [7.702, 6.963, 16.068], [1.404, 7.528, 15.669], [9.642, 0.691, 15.985], [3.111, 4.886, 14.434], [8.868, 4.863, 20.163], [4.783, 6.482, 13.62], [2.066, 9.279, 17.848], [2.613, 9.676, 11.833], [1.828, 10.337, 20.121], [6.492, 5.077, 13.016], [8.367, 2.662, 16.035], [9.077, 7.176, 14.428], [3.306, 4.265, 16.258]]}, "structure_after_r2SCAN": {"cell_angstrom": [10.5, 10.5, 29.0], "elements": "O O Si O O O O O O Si Si O Si Si Si O O O Si O O O Si O O O Si Si O O Si O O O Si O Si O O Si O O O O O Si O Si O Si Si O O Si Si Si O O O O O Si O O O O Si Si O O O O Hf O O Hf Hf O O Hf O O O Hf O O O O O O O O O Hf O O O Hf Hf O O Hf O Hf O O Hf O Hf O Hf O O O Hf O Hf Hf O O O O O Hf Hf O Hf Hf Hf Hf O O O O O O Hf O O O O Hf O O O La La O O O O Al O La O O La La La O O O O Al", "tags": "01111011100000101111101111100001011011100010001001100011011011101101010121122121111122211211222211222111122221212111122222112112111111221122222211111111111111111111", "positions_angstrom": [[4.499, 5.243, 8.017], [1.088, 1.166, 11.205], [6.353, 4.751, 11.413], [8.099, 9.531, 14.572], [4.732, 8.46, 11.915], [5.368, 9.921, 7.847], [7.775, 5.445, 10.913], [9.191, 10.529, 10.38], [-0.039, 5.922, 10.373], [0.792, 3.009, 8.668], [7.914, 2.068, 6.393], [8.447, 5.785, 8.526], [2.76, 0.124, 5.653], [0.438, 2.083, 5.883], [8.89, 6.254, 9.993], [2.792, 8.955, 5.239], [2.114, 2.947, 9.629], [8.819, 7.87, 9.92], [1.436, 6.584, 10.761], [8.25, 8.796, 12.21], [1.429, 8.173, 10.89], [0.823, 3.657, 5.498], [5.201, 8.676, 10.376], [5.833, 1.194, 9.798], [0.053, 9.066, 13.586], [9.167, 2.058, 12.128], [2.233, 2.414, 11.148], [3.788, 9.513, 8.04], [1.086, 4.467, 7.949], [6.609, 2.054, 5.388], [2.963, 7.455, 6.07], [5.146, 7.341, 9.465], [4.731, 3.863, 5.763], [6.321, 3.136, 11.317], [4.25, 5.981, 9.436], [4.02, 1.155, 5.234], [1.501, 4.73, 13.242], [0.02, 4.949, 13.811], [6.69, 9.294, 10.226], [8.201, 5.135, 7.069], [9.337, 1.757, 5.64], [6.716, 5.608, 6.5], [1.773, 3.407, 12.316], [8.079, 3.522, 7.097], [2.84, 0.066, 7.272], [6.01, 0.874, 8.263], [4.941, 5.196, 10.696], [5.057, 2.26, 5.92], [9.622, 5.495, 6.299], [9.894, 1.457, 10.875], [5.474, 1.726, 11.289], [3.342, 8.028, 7.547], [1.396, 0.926, 5.193], [5.08, 5.308, 6.488], [1.28, 8.662, 14.672], [0.572, 2.947, 16.126], [7.493, 1.018, 7.584], [2.616, 8.299, 13.824], [1.916, 5.945, 12.207], [1.676, 6.366, 6.087], [2.672, 6.14, 9.751], [8.964, 8.519, 13.633], [10.049, 2.571, 9.642], [4.261, 6.503, 5.69], [3.861, 9.525, 9.72], [0.964, 4.53, 16.212], [0.707, 5.04, 6.436], [8.268, 9.2, 10.666], [0.707, 1.94, 7.465], [3.76, 1.852, 11.339], [5.08, 1.998, 7.533], [5.962, 0.734, 12.401], [8.207, 4.4, 22.018], [8.069, 7.101, 19.616], [0.936, 2.232, 19.709], [2.955, 1.813, 23.124], [6.455, 1.814, 23.126], [6.504, 4.264, 17.935], [4.704, 5.762, 23.499], [4.971, 8.406, 18.118], [1.262, 5.15, 19.814], [4.909, 7.042, 19.717], [5.498, 1.361, 17.441], [9.904, 6.027, 15.722], [-0.549, 8.536, 21.742], [8.208, 2.958, 23.548], [2.955, 8.536, 21.739], [3.272, 4.61, 17.694], [6.212, 6.841, 17.52], [2.959, 5.814, 21.54], [4.723, 4.553, 19.836], [4.368, 9.484, 16.486], [6.45, 8.535, 21.741], [8.2, 9.648, 22.025], [6.453, 5.816, 21.54], [8.201, 0.514, 23.498], [2.071, 2.37, 16.042], [-0.625, 5.818, 19.436], [4.703, 9.652, 22.028], [6.46, 3.286, 21.732], [1.204, 2.955, 23.542], [9.876, 0.976, 19.439], [-0.351, 2.352, 17.331], [4.839, 3.261, 18.06], [9.45, 5.047, 17.6], [-0.544, 5.816, 21.539], [4.708, 4.402, 22.017], [4.704, 0.517, 23.505], [-0.548, 7.059, 23.128], [8.043, 1.885, 18.861], [2.954, 7.06, 23.128], [3.815, 0.47, 14.267], [8.199, 8.204, 23.553], [4.785, 9.769, 19.718], [6.506, 5.811, 19.407], [3.082, 7.405, 18.095], [8.536, 8.568, 18.374], [-0.546, 1.813, 23.122], [1.203, 5.76, 23.495], [2.958, 3.284, 21.73], [1.204, 0.513, 23.495], [-0.549, 0.565, 21.539], [6.749, 9.518, 17.952], [6.294, 0.595, 19.236], [6.45, 7.06, 23.129], [-0.111, 7.575, 18.655], [8.24, 3.382, 17.432], [1.203, 9.647, 22.023], [3.747, 0.988, 16.165], [3.158, 5.851, 19.354], [5.884, 7.291, 14.818], [2.664, 0.615, 17.85], [9.805, 10.172, 17.828], [7.967, 5.126, 15.581], [2.961, 0.565, 21.541], [1.203, 8.203, 23.551], [2.597, 1.244, 19.686], [8.28, 10.008, 19.935], [6.451, 0.566, 21.542], [-0.544, 3.285, 21.728], [4.7, 8.207, 23.557], [1.207, 4.399, 22.017], [8.204, 5.762, 23.497], [4.706, 2.96, 23.543], [1.339, 10.007, 15.566], [5.695, 9.684, 14.177], [8.351, 3.56, 13.747], [4.553, 1.97, 19.632], [4.364, 3.091, 16.048], [-0.171, 2.498, 14.766], [8.586, 7.527, 16.574], [7.105, 6.689, 15.965], [0.865, 7.444, 15.648], [9.46, 0.511, 15.651], [2.742, 4.808, 14.34], [8.233, 4.573, 19.909], [4.357, 6.413, 13.463], [1.522, 9.002, 17.776], [2.538, 9.756, 11.994], [1.198, 10.122, 19.894], [6.229, 5.085, 12.968], [7.876, 2.366, 15.751], [8.967, 7.001, 14.073], [2.828, 4.048, 16.025]]}, "run_times": ["melt and quench of 2 cells with the learned potential PET-MAD, 64 runs (164 atoms): 2,437 to 4,564 s each on 4 vCPUs (AMD EPYC, Intel Xeon).", "r²SCAN relaxation, 128 runs (164 atoms): 139 to 1,220 s each on 16 vCPUs (AMD EPYC, Intel Xeon).", "HSE06 single point, 4 runs (164 atoms): 522 to 1,167 s each on 16 vCPUs (AMD EPYC, Intel Xeon)."]}